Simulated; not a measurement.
{"compound": "Ti(C14H19)Cl3", "formula": "C14H19Cl3Ti", "g_per_mol": 341.5, "ligands_with_charges_guessed_from_their_bond_lengths": {"C14H19": "CC1=C(C)C(C)c2c1c(C)[c-](C)c2C, bound by 5 C", "Cl": "[Cl-], bound by 1 Cl"}, "crystal": "The start is a measured structure (at 150 K, Turner et al., 2014, doi:10.1021/om500634a; COD 4084025). As it's used here, it's in P2_12_12_1 and is made of molecules, with 4 C14H19Cl3Ti in a primitive cell.", "method": "Plane-wave PAW DFT in VASP 6.6.1, at 520 eV, without spin–orbit coupling. rev-vdW-DF2 relaxed the crystal, with its cell and in its starting symmetry unless a mode at Γ proved clearly unstable, and the free molecule. r²SCAN-D4, r²SCAN+rVV10 and, in all but the dearest crystals, PBE0-D4 are single points on those structures. The compound is taken to stay this crystal and to evaporate whole: melting, other crystal forms, the loss of a ligand and decomposition weren't calculated, so a value doesn't show that it can be sublimed. Each molecule is in a cube that keeps it over 9 Å from its images, with a dipole correction. The crystal's k-mesh is 2×2×1 for its energies, in a primitive cell of 7.4×12.3×16.6 Å, and repeats over at least 10.5 Å for its relaxation. PBE0's exact exchange is cut off at 7 Å in both phases. No larger or smaller molecule was tried in the vapour. Its vibrations weren't calculated, so it has no vapour pressure, and the crystal's stability is untested.", "known_errors": ["In a check against measurements, rev-vdW-DF2 met our marks for enthalpies and temperatures, but missed our mark for changes between like compounds. They're mostly halides, carbonyls, cyclopentadienyls and β-diketonates, with no amide or alkoxide. Some vibrations, single points and gases' shapes were redone after its first scores.", "On 69 measured crystals the enthalpy's mean error was 13% in rev-vdW-DF2, 13% in r²SCAN-D4, 19% in r²SCAN+rVV10 and 11% in PBE0-D4, with biases of +8%, +3%, +17% and +3%. Part of that is the measurements', as two of one compound differ by 13% on average, in the 39 that have several. In rev-vdW-DF2 the change between 92 like pairs was off by 14 kJ/mol (81% of its mean size), with the right sign in 40 of the 53 changes of 10 kJ/mol or more.", "On 29, the kelvins at which a measured pressure is reached were off by 8%, 12%, 8% and 12%, in that order of methods, and the pressures by a mean 1.0, 1.6, 1.0 and 1.7 powers of ten. For the 16 metal-organics, hypothetical packings included, log10 of the calculated pressure over the measured one averaged +1.2, +1.9, +0.1 and +2.4, and 9 M(acac)3's entropies of sublimation were 12 to 20% too high, which r²SCAN+rVV10's high enthalpies offset.", "Hypothetical packings were off by 24% in 25 enthalpies and 15% in 6 temperatures, in rev-vdW-DF2. The worst temperature, ZrBr4's, was off by -44%.", "A second DFT program, our DFT code, repeated 44 early crystals' static energies on the same structures. It differed by a mean 1.5% in r²SCAN+rVV10, but was always lower in rev-vdW-DF2: by 4 to 7% for compounds with carbon, and by up to 18% for halides.", "In small crystals, 680 eV (six tested) or finer grids (five) moved the static energies by 0.6% at most. Another 3 Å on the least vacuum and the mesh's least repeat (eleven) moved them by up to 0.3%, or 2% in SbI3. A larger cell for the vibrations moved six crystals' entropies by up to 1.6%, and their lowest optical modes by up to 7%, but in 39 whose first cell had forces of over 0.04 eV/Å it moved the entropy by up to 6%, and in 17 of those a low mode by 10 to 58%. ", "For a random 30 early molecules of over 35 atoms, a longer search of the gas's shapes, from another seed, gained at most 0.6 kJ/mol (0.3% of the static energy). "], "spin": {"net_unpaired_electrons": "0", "about": "The lowest that was found in r²SCAN, for the molecule in its starting shape. It's held in both phases, with the crystal's molecules parallel.", "others_in_kJ_per_mol_above_it": {"2": 211}}, "sublimation": [{"change": "Ti(C14H19)Cl3, crystal → Ti(C14H19)Cl3, gas", "static_energy_kJ_per_mol": {"rev-vdW-DF2": 125.0, "r²SCAN-D4": 109.5, "r²SCAN+rVV10": 128.9, "PBE0-D4": 106.9, "range": "22.0 kJ/mol, 19% of their mean size"}, "enthalpy_at_298_K_kJ_per_mol_guessed_as_2RT_less": {"rev-vdW-DF2": 120.1, "r²SCAN-D4": 104.6, "r²SCAN+rVV10": 124.0, "PBE0-D4": 102.0, "range": "22.0 kJ/mol, 20% of their mean size"}}], "parts_of_the_first_static_energy_kJ_per_mol": {"parting_the_rigid_molecules_in_rev-vdW-DF2": 128.7, "their_relaxing_in_the_gas_in_rev-vdW-DF2": -3.6, "the_D4_term_of_r²SCAN-D4": 66.2, "the_D4_term_of_PBE0-D4": 111.3}, "in_rev-vdW-DF2": {"mean_bonds_Å": {"measured": {"Ti–Cl": 2.251, "Ti–C": 2.349}, "relaxed_crystal": {"Ti–Cl": 2.254, "Ti–C": 2.357}, "gas": {"Ti–Cl": 2.241, "Ti–C": 2.37}}, "crystal": {"density_g_per_cm3": 1.49, "short_contacts_between_molecules_Å": {"C···H": 2.7, "H···H": 2.17, "Cl···H": 2.87, "Ti···C": 4.37}, "space_group": "P2_12_12_1", "hall_symbol": "P 2ac 2ab", "cell_Å_and_degrees": [7.429, 12.317, 16.641, 90.0, 90.0, 90.0], "fractional_sites": "Ti 0.8606 0.0411 0.8545; Cl 0.6162 0.1488 0.8656; Cl 0.8721 0.0149 0.7203; Cl 0.7542 0.8846 0.9054; C 0.2663 0.8655 0.8833; C 0.2684 0.9471 0.8274; C 0.3383 0.7533 0.8750; C 0.3500 0.9451 0.7457; C 0.3133 0.9073 0.0317; C 0.1617 0.2153 0.7712; C 0.9439 0.2980 0.9244; C 0.9237 0.1045 0.0526; C 0.1776 0.9013 0.9617; C 0.1754 0.0410 0.8620; C 0.1199 0.1492 0.8443; C 0.1091 0.0120 0.9394; C 0.0196 0.1865 0.9135; C 0.0132 0.1009 0.9724; H 0.3909 0.7365 0.8145; H 0.2320 0.6931 0.8882; H 0.4479 0.7384 0.9185; H 0.4097 0.8656 0.7320; H 0.4567 0.0071 0.7402; H 0.2475 0.9633 0.6996; H 0.4243 0.9632 0.0169; H 0.3702 0.8267 0.0445; H 0.2462 0.9363 0.0867; H 0.2697 0.2744 0.7844; H 0.0447 0.2626 0.7503; H 0.2069 0.1638 0.7212; H 0.8177 0.2967 0.9591; H 0.9176 0.3374 0.8663; H 0.0394 0.3496 0.9579; H 0.8528 0.0280 0.0661; H 0.8279 0.1722 0.0572; H 0.0253 0.1169 0.1000; H 0.0681 0.8447 0.9781"}, "gas": {"Ti(C14H19)Cl3": {"search": "The learned potential OrbMol-v2 relaxed 24 shaken starts, with any groups turned, and no other isomer tried. DFT relaxed the shape that it has in the crystal's start, and the potential's lowest. They ended within 0.3 kJ/mol. One ring was then turned halfway to its next atom and it was relaxed again, which gained under 0.3 kJ/mol, if anything.", "ligand_atoms_at_bonding_distance": "Ti has 5 C and 3 Cl", "dipole_D": 6.0, "structure_Å": "Ti 0.506 -0.237 -0.883; Cl 0.948 0.489 -2.956; Cl 2.498 -0.980 -0.173; Cl -0.699 -2.087 -1.266; C -1.154 -1.094 2.441; C 0.032 -0.417 2.414; C -1.567 -2.171 3.383; C 1.208 -0.565 3.323; C -3.388 0.011 1.873; C 2.053 2.125 1.068; C 0.259 3.183 -1.322; C -2.405 1.430 -1.476; C -2.101 -0.639 1.330; C -0.017 0.524 1.293; C 0.734 1.553 0.654; C -1.243 0.351 0.595; C -0.073 2.022 -0.443; C -1.297 1.268 -0.485; H -0.789 -2.403 4.122; H -1.799 -3.100 2.832; H -2.484 -1.898 3.933; H 1.020 -1.288 4.127; H 1.472 0.399 3.788; H 2.092 -0.904 2.757; H -3.145 0.877 2.508; H -3.967 -0.708 2.471; H -4.027 0.354 1.047; H 2.636 1.403 1.654; H 1.900 3.026 1.687; H 2.661 2.421 0.200; H -0.231 3.104 -2.302; H 1.341 3.271 -1.497; H -0.080 4.121 -0.848; H -3.011 0.514 -1.541; H -2.022 1.656 -2.482; H -3.073 2.257 -1.181; H -2.377 -1.503 0.698"}}}, "run_times": ["r²SCAN single point on a molecule, to choose its spin, in VASP, 2 runs (37 atoms): 142 to 176 s each on 16 vCPUs (AMD EPYC, Intel Xeon).", "rev-vdW-DF2 relaxation of a crystal and its cell in VASP (148 atoms): 1,323 s on 16 vCPUs (AMD EPYC).", "single points on a crystal, up to r²SCAN+rVV10, in VASP (148 atoms): 530 s on 16 vCPUs (AMD EPYC).", "single points on a crystal, up to PBE0, in VASP (148 atoms): 2,518 s on 16 vCPUs (Intel Xeon).", "rev-vdW-DF2 single point on a molecule in its crystal's shape, in VASP (37 atoms): 119 s on 16 vCPUs (AMD EPYC).", "a search of a molecule's shapes, with the learned potential OrbMol-v2 (37 atoms): 111 s on 8 vCPUs (AMD EPYC).", "rev-vdW-DF2 relaxation of a molecule in VASP, 3 runs (37 atoms): 628 to 1,142 s each on 16 vCPUs (AMD EPYC).", "single points on a molecule, up to r²SCAN+rVV10, in VASP (37 atoms): 395 s on 16 vCPUs (AMD EPYC).", "single points on a molecule, up to PBE0, in VASP (37 atoms): 205 s on 16 vCPUs (AMD EPYC)."]}